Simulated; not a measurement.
{"formula": "Y3PO3", "space_group": "C2/m", "property": "Seebeck coefficient against doping and temperature", "of": {"carriers": "holes"}, "method": {"name": "Boltzmann equation at a constant relaxation time, on HSE06's bands with spin–orbit coupling, as our own script fitted them to its levels and r²SCAN's", "program": "The DFT code and BoltzTraP2 26.3.1", "known_error": "In our only tests with gaps over 1 eV in r²SCAN, on three oxides and TiCoSb, whose gaps reach 2.2 eV, it fell short of all 14 measured coefficients, typically by a third. Our checks add no k-points between the lines that a note describes, so a value can occasionally be off by several times what they show, above all where many bands cross near an edge, as in a supercell."}, "notes": ["Each mass is that of one parabolic band with as many holes and the same conductivity or Seebeck coefficient.", "While one sign of carrier conducts, the coefficient depends on how the relaxation time changes with energy, and not on its length. The second set of values has scattering in proportion to the density of states, which in doped crystals missed measurements by more, nearly always falling short, and sometimes had the wrong sign.", "The highest power factor is sought among the dopings of 10¹⁷ to 10²¹ per cm³ that give the coefficient the carriers' own sign, and leave the Fermi level within 0.5 eV of the gap.", "Doping only moves the Fermi level in the static crystal's bands, which is crude at 10²¹ per cm³. Phonon drag and polarons are left out, and whether the crystal can be so doped or so heated isn't calculated.", "The remaining notes are on the crystal's structure and ground state.", "The gap in r²SCAN is typically 20 to 30% too narrow, by our tests."], "caution": "Some of these results are doubtful; see the notes after them.", "values": {"net_doping_per_cm3": [1e+18, 1e+19, 1e+20, 1e+21], "seebeck_coefficient_microvolt_per_K": {"300 K": [557, 359, 170, 44], "600 K": [640, 442, 248, 75], "900 K": [682, 484, 287, 97]}, "seebeck_coefficient_with_scattering_by_density_of_states_microvolt_per_K": {"300 K": [521, 324, 135, 51], "600 K": [603, 405, 213, 90], "900 K": [662, 465, 271, 117]}, "seebeck_coefficient_by_axis_microvolt_per_K": {"best conducting": {"300 K": [559, 361, 172, 45], "600 K": [642, 444, 250, 76], "900 K": [684, 486, 289, 98]}, "second": {"300 K": [512, 314, 121, null], "600 K": [575, 376, null, null], "900 K": [null, null, null, null]}, "third": {"300 K": [null, null, null, null], "600 K": [null, null, null, null], "900 K": [null, null, null, null]}}, "conductivity_over_relaxation_time_1e18_per_ohm_m_s": {"300 K": [0.067, 0.67, 6.7, 58], "600 K": [0.065, 0.64, 6.4, 57], "900 K": [0.061, 0.61, 6.1, 55]}, "conductivity_over_relaxation_time_by_axis_1e18_per_ohm_m_s": {"best conducting": {"300 K": [0.19, 1.9, 19, 170], "600 K": [0.19, 1.9, 19, 170], "900 K": [0.18, 1.8, 18, 160]}, "second": {"300 K": [0.0068, 0.067, 0.55, null], "600 K": [0.0042, 0.041, null, null], "900 K": [null, null, null, null]}, "third": {"300 K": [null, null, null, null], "600 K": [null, null, null, null], "900 K": [null, null, null, null]}}, "fermi_level_below_the_valence_band_top_eV": {"300 K": [-0.11, -0.04, 0.03, 0.2], "600 K": [-0.26, -0.14, -0.01, 0.2], "900 K": [-0.44, -0.26, -0.07, 0.2]}, "conductivity_mass_in_electron_masses": {"300 K": [0.42, 0.42, 0.42, 0.48], "600 K": [0.44, 0.44, 0.44, 0.5], "900 K": [0.46, 0.46, 0.47, 0.51]}, "seebeck_mass_in_electron_masses": {"300 K": [1.6, 1.6, 1.6, 1.5], "600 K": [1.6, 1.6, 1.5, 1.3], "900 K": [1.4, 1.4, 1.4, 1.2]}, "highest_power_factor_over_relaxation_time_1e10_W_per_m_K2_s": {"300 K": 20, "600 K": 49, "900 K": 69}, "doping_at_that_power_factor_per_cm3": {"300 K": 2e+20, "600 K": 3e+20, "900 K": 4e+20}, "seebeck_coefficient_at_that_power_factor_microvolt_per_K": {"300 K": 135, "600 K": 154, "900 K": 172}, "gap_of_these_bands_eV": 2.1}, "structure": {"cell": {"a": 12.798, "b": 3.699, "c": 11.544, "beta": 118.67}, "sites": [["Y", "4i", 0.1129, 0, 0.4425], ["Y", "4i", 0.1256, 0, 0.8896], ["Y", "4i", 0.3299, 0, 0.785], ["P", "4i", 0.3815, 0, 0.316], ["O", "4i", 0.0675, 0, 0.201], ["O", "4i", 0.3104, 0, 0.5883], ["O", "4i", 0.3357, 0, 0.9853]], "relaxed_in": "r²SCAN", "starting_structure": "a guess, made by putting other elements into a known structure and scaling its cell"}, "ground_state": {"method": "r²SCAN", "program": "dft", "energy_above_hull_meV_per_atom": 99, "magnetic_order": "none"}, "notes_on_the_results": {"notes": ["The bands are r²SCAN's, corrected by a fit to HSE06's own levels at 41 k-points. Near the edges the fit misses a point that is left out of it by about 3 meV, on average.", "The bands have a gap of 2.10 eV, against a gap of 1.68 eV in r²SCAN with spin–orbit coupling.", "Within 0.3 eV of their top, the valence bands have maxima at the zone-boundary point k = (0, 0, 0.5) (one valley) and at Γ (one valley, 0.11 eV lower). Here k is in the reciprocal axes of the conventional cell. Valleys with a barrier of under 15 meV between them count as one. Where two bands cross, the interpolation can make the crossing look like a valley.", "The sums count the calculated bands' states within 1.2 eV of the band edges, with BoltzTraP2's limit on the Fermi function's argument (fd._FD_XMAX) set to 60. For the second set, our script finds the mean squared velocity at each energy in bins of 0.005 meV, on up to eight randomly shifted k-meshes.", "BoltzTraP2 interpolated the bands from 1,469 k-points that symmetry leaves distinct, and misses further points near the edges by about 1 meV. The crystal's lattice planes lie up to 10.1 Å apart, so each k-point near a band edge was put on a line of 16 across the zone, at right angles to those planes. As a check, the sums were repeated with lines of half as many, and with a Fourier series that is smoother from one line to the next, each time with other random shifts. That changes the given tables of Seebeck coefficients and conductivities by 1% or less, with a coefficient's size taken as at least 86 μV/K and at most 500. The values along an axis are null wherever it conducts under 2% as well as the best, since the fit's errors of a few meV can exceed the bands' own dispersion along it.", "The values without an axis are for grains of all orientations side by side. In so low a symmetry the axes are the conductivity's principal ones, which are found anew at each doping and temperature. It can conduct under 5% as well along the second and along the third as it does at best, so the coefficient there is of little use."]}, "run_times": {"this_property": ["r²SCAN+SOC single point with band energies, 8 runs (14 atoms, 36 k-points): from 6 s (bands at 11 k-points) to 39 s (bands at 84 k-points) on 16 vCPUs, summing to 3.6 min.", "Gaussian-process model of a hybrid's correction to the bands, 3 runs: 1 to 2 s each on 4 vCPUs (Intel Xeon), summing to 5 s.", "HSE06+SOC single point with band energies, 2 runs (14 atoms, 24 k-points, light settings): 56 s (bands at 12 k-points) and 62 s (bands at 18 k-points) on 16 vCPUs (AMD EPYC).", "r²SCAN+SOC single point with band energies, 9 runs (14 atoms, 36 k-points): from 28 s to 1.7 min (both of those: bands at 117 k-points) on 16 vCPUs (Intel Xeon), summing to 11 min.", "BoltzTraP2, band interpolation and Boltzmann transport, 3 runs (14 atoms, 8 bands): from 16 s (743 irreducible k-points) to 33 s (1,469 irreducible k-points) on 4 vCPUs (AMD EPYC), summing to 65 s.", "BoltzTraP2, band interpolation and search for valleys (14 atoms, 8 bands, 423 irreducible k-points): 6 s on 4 vCPUs (AMD EPYC).", "Together these used 4.5 vCPU-hours."]}}